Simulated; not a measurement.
{"formula": "Na3Sr2YbBiAs2", "space_group": "Amm2", "property": "plasma frequency and Fermi velocity", "method": {"name": "r²SCAN+rVV10", "program": "The DFT code and BoltzTraP2 26.3.1", "known_error": "In our tests on 28 metals, its plasma frequencies missed the measured ones by 13% in the median and were mostly too high, most of all in the magnets Fe and FeSn, at 1.7 and 2.6 times the measured."}, "notes": ["BoltzTraP2 interpolated the bands from 387 irreducible k-points. The sums over the Fermi surface are at 300 K, without spin–orbit coupling. The plasma frequency is Drude's, unscreened. All electrons are taken to have one mean free path λ, which isn't calculated. Correlations that make electrons heavier are left out.", "r²SCAN+rVV10 puts ytterbium's filled 4f states too high, so the real crystal may be a semiconductor, with no Fermi surface.", "The remaining notes are on the crystal's structure and ground state.", "r²SCAN binds trivalent Yb too weakly, by about 0.6 eV for each Yb atom beyond its usual error, and divalent YbCl₂ by 0.4, in our tests against measurement."], "caution": "Some of these results are doubtful; see the notes after them.", "structure": {"cell": {"a": 4.629, "b": 13.417, "c": 7.928}, "sites": [["Na", "2a", 0, 0, 0], ["Na", "4d", 0, 0.1272, 0.381], ["Sr", "4e", 0.5, 0.216, 0.0333], ["Yb", "2b", 0.5, 0, 0.6771], ["Bi", "2b", 0.5, 0, 0.2629], ["As", "4d", 0, 0.1604, 0.749]], "relaxed_in": "r²SCAN+rVV10", "starting_structure": "a calculated one from the Open Quantum Materials Database"}, "values": {"plasma_frequency_eV": 0.43, "rms_fermi_velocity_1e5_m_per_s": 1.87, "resistivity_times_mean_free_path_1e-16_ohm_m2": 930, "lowest_plasma_frequency_eV": 0.31, "highest_plasma_frequency_eV": 0.6, "resistivity_times_mean_free_path_along_best_axis_1e-16_ohm_m2": 522, "resistivity_times_mean_free_path_along_worst_axis_1e-16_ohm_m2": null}, "ground_state": {"method": "r²SCAN+rVV10", "program": "dft", "energy_above_hull_meV_per_atom": 76, "magnetic_order": "none"}, "notes_on_the_results": {"notes": ["The plasma frequency is 0.60 eV along a, 0.33 along c and 0.31 along b, with a root mean square of 0.43. On their own k-mesh, these sums have 0.056 states per eV and atom at the Fermi level.", "The resistivity times λ is 522 × 10⁻¹⁶ Ω m² along a, 1500 along c and 1600 along b, with a harmonic mean of 930. A product of over 999 isn't given as a value, since it is only rough, and the k-mesh's noise can make it far too low.", "In this method it has few carriers, whose number rests on a slight overlap of the bands, so these figures are only rough.", "The remaining notes are on the crystal's structure and ground state.", "r²SCAN puts ytterbium's filled 4f states too high, which often closes a gap. In that functional the crystal's electrons nearly fill whole bands, so the real one may well be a semiconductor.", "Spin–orbit coupling takes the ground state's density of states at the Fermi level from 0.10 to 0.00 per eV per atom."]}, "run_times": {"this_property": ["r²SCAN+rVV10 single point with band energies, 5 runs (9 atoms, 180 k-points): from 14 s (bands at 60 k-points) to 63 s (bands at 320 k-points) on 16 vCPUs (Intel Xeon), summing to 3.5 min.", "BoltzTraP2, band interpolation and Boltzmann transport, 3 runs (9 atoms, 9 bands): from 5 s (60 irreducible k-points) to 6 s (156 irreducible k-points) on 4 vCPUs (Intel Xeon), summing to 16 s.", "Together these used 58 vCPU-minutes."]}}